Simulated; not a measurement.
{"formula": "Rb2MoAs2O9", "space_group": "P-1", "property": "effective masses", "method": {"name": "r²SCAN without spin–orbit coupling or phonons, as the bare bands' conductivity masses, averaged over each edge's carriers at 300 K", "program": "The DFT code and BoltzTraP2 26.3.1"}, "notes": ["A carrier's mass is the harmonic mean over directions.", "The distance to the next band is the least at one k-point, among the states within 0.1 eV of the edge.", "A density-of-states mass gives the effective density of states at 300 K, and can lie under the conductivity mass where a band isn't parabolic.", "Values are capped at 50 mₑ. A heavier mass is only rough, and the interpolation's noise can make it far too light.", "Coordinates of k are in the reciprocal axes of the conventional cell.", "The remaining notes are on the crystal's structure and ground state.", "In a wide-gap oxide of Ti, V, Nb, Ta, Mo or W, the gap in r²SCAN is typically 0 to 15% below the measured edge of absorption, by our tests."], "caution": "Some of these results are doubtful; see the notes after them.", "values": {"electron_mass_mₑ": 4.5, "electron_masses_by_direction_mₑ": {"at 14° from the normal to the ab plane": 1.8, "at 8° from b": 12, "at 7° from the normal to the bc plane": "over 50"}, "electron_density_of_states_mass_mₑ": 8.6, "effective_density_of_conduction_states_at_300_K_per_cm3": 6.3e+20, "conduction_bottom_at": "zone-boundary point k = (0, 0.5, 0.5)", "distance_to_the_next_conduction_band_eV": 0.03, "hole_mass_mₑ": 22, "hole_masses_by_direction_mₑ": {"at 5° from [011]": 13, "at 13° from [1−11]": 26, "at 14° from [11−1]": 49}, "hole_density_of_states_mass_mₑ": 11, "effective_density_of_valence_states_at_300_K_per_cm3": 9.6e+20, "valence_top_at": "zone-boundary point k = (0.5, 0.5, 0.5)", "distance_to_the_next_valence_band_eV": 0.0}, "structure": {"cell": {"a": 7.638, "b": 7.589, "c": 9.003, "alpha": 70.05, "beta": 76.91, "gamma": 88.49}, "sites": [["Rb", "2i", 0.0723, 0.2618, 0.1588], ["Rb", "2i", 0.1888, 0.3249, 0.6252], ["Mo", "2i", 0.4286, 0.7295, 0.7511], ["As", "2i", 0.314, 0.8506, 0.4028], ["As", "2i", 0.329, 0.6694, 0.1383], ["O", "2i", 0.1114, 0.7488, 0.4788], ["O", "2i", 0.1228, 0.7109, 0.1175], ["O", "2i", 0.2734, 0.5417, 0.8378], ["O", "2i", 0.2941, 0.9166, 0.7273], ["O", "2i", 0.3292, 0.0838, 0.3535], ["O", "2i", 0.3486, 0.4492, 0.2611], ["O", "2i", 0.419, 0.8185, 0.2182], ["O", "2i", 0.4578, 0.7379, 0.5219], ["O", "2i", 0.4862, 0.7215, 0.9582]], "relaxed_in": "r²SCAN", "starting_structure": "a calculated one from the Materials Project"}, "ground_state": {"method": "r²SCAN", "program": "dft", "energy_above_hull_meV_per_atom": 0, "magnetic_order": "none"}, "notes_on_the_results": {"notes": ["Electrons, whose edge lies at the zone-boundary point k = (0, 0.5, 0.5): 1.76 mₑ at 14° from the normal to the ab plane, 11.6 at 8° from b and 67 at 7° from the normal to the bc plane, with a harmonic mean of 4.49. Their density-of-states mass, with all bands and valleys, is 8.60 mₑ. At the edge's own wavevector, the next band lies 0.29 eV higher. Among the states within 0.1 eV of the edge, that vertical distance falls to about 0.03 eV."], "on_the_method": {"known_error": "We have no test on bands as narrow as its electrons' and holes', whose masses depend strongly on the functional, and whose real carriers often hop as small polarons."}}, "run_times": {"this_property": ["r²SCAN single point with band energies, 6 runs (28 atoms, 3×3×3 k-mesh): from 8 s (bands at 1 k-point) to 70 s (bands at 273 k-points) on 16 vCPUs, summing to 3.5 min.", "BoltzTraP2, band interpolation and Boltzmann transport (28 atoms, 11 bands, 589 irreducible k-points): 7 s on 4 vCPUs (Intel Xeon).", "Together these used 56 vCPU-minutes."]}}